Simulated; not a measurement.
{"material": "amorphous Si₆₄C₁₇N₁₁O₈ at 2.235 g/cm³", "nominal_atomic_percent": {"C": 17.0, "N": 11.0, "O": 8.0, "Si": 64.0}, "how_its_cells_were_made": "Learned potentials (NEPs) cooled 6 melts of about 100 atoms (starting temperature 3200 to 3800 K) at 7.1 to 30 K/ps, at the stated density. Of several coolings of each, the amorphous one of lowest energy was annealed by the learned potential PET-MAD. The amorphous ones were 6 from the NEP fitted to PBEsol. VASP, in r²SCAN+rVV10 without spin, then relaxed each glass's atoms at 0 K. Springs hindered gas molecules from forming while it was hot, and O from bonding to C or H. The density is an input. So fast a quench leaves far more dangling bonds than a real film has, and the composition may really crystallise or unmix.", "cell": "Number 4 of 6. One cell's values scatter about the glass's.", "atoms_in_the_cell": {"C": 17, "N": 12, "O": 8, "Si": 65}, "structure": {"method": "A learned potential's quench, last relaxed in r²SCAN+rVV10 by our DFT code.", "cubic_cell_side_angstrom": 12.0, "positions_angstrom": {"C": [[2.47, 6.68, 4.24], [11.84, 11.42, 8.13], [5.34, 10.35, 6.77], [9.75, 6.83, 10.75], [9.13, 9.73, 0.14], [4.98, 7.18, 6.06], [0.58, 4.3, 4.35], [9.51, 9.65, 3.31], [4.06, 4.74, 8.27], [10.24, 4.45, 6.2], [1.15, 4.52, 7.35], [11.9, 7.03, 5.98], [9.55, 9.32, 6.2], [11.67, 9.45, 10.62], [11.78, 9.12, 1.68], [2.64, 7.38, 7.35], [9.4, 7.1, 1.69]], "N": [[10.0, 0.36, 6.04], [7.02, 8.56, 4.64], [9.64, 6.87, 7.76], [10.01, 4.62, 3.18], [0.12, 11.75, 0.5], [9.53, 9.33, 9.12], [2.2, 9.92, 11.99], [9.36, 6.92, 4.74], [0.22, 6.92, 8.99], [4.41, 8.29, 0.19], [5.43, 9.3, 9.65], [7.2, 8.29, 7.64]], "O": [[3.11, 0.11, 5.77], [11.66, 6.76, 3.21], [11.29, 2.26, 7.73], [10.78, 4.66, 8.94], [0.58, 0.84, 5.88], [10.53, 2.29, 4.27], [4.86, 11.13, 4.09], [3.2, 9.4, 5.21]], "Si": [[8.8, 11.07, 6.11], [1.01, 6.48, 7.45], [5.73, 5.73, 4.93], [5.47, 3.64, 8.71], [0.75, 10.17, 7.26], [2.64, 8.22, 11.86], [2.47, 3.98, 8.58], [7.77, 6.47, 10.77], [8.95, 8.46, 7.75], [2.46, 9.05, 8.2], [11.81, 1.18, 11.45], [4.06, 10.79, 5.46], [10.76, 10.64, 9.31], [6.75, 11.58, 7.24], [9.96, 0.82, 4.41], [10.77, 3.89, 4.6], [3.07, 4.6, 1.91], [6.19, 7.44, 3.36], [7.45, 4.34, 9.73], [3.8, 0.37, 9.81], [3.81, 2.8, 0.2], [9.87, 8.93, 1.64], [9.92, 6.31, 3.25], [3.44, 11.16, 11.79], [2.62, 6.97, 2.33], [1.92, 3.79, 5.63], [11.41, 0.77, 7.05], [2.03, 1.3, 5.29], [11.42, 9.98, 3.4], [4.34, 6.53, 7.75], [11.84, 0.22, 2.21], [1.01, 3.67, 2.59], [0.4, 7.35, 1.64], [5.47, 2.09, 10.48], [8.45, 11.16, 3.66], [3.55, 5.03, 4.3], [7.53, 7.14, 1.28], [10.52, 6.2, 0.43], [4.41, 8.57, 1.98], [9.73, 0.56, 10.29], [0.69, 6.2, 4.5], [0.92, 8.3, 9.8], [3.27, 7.75, 5.58], [7.32, 9.39, 0.58], [6.19, 8.58, 6.23], [1.71, 1.4, 2.93], [4.47, 10.29, 8.52], [7.03, 11.35, 1.81], [11.3, 3.9, 7.54], [0.46, 10.1, 0.19], [11.48, 8.94, 5.77], [10.15, 6.24, 6.2], [2.18, 2.17, 10.35], [10.73, 4.02, 1.67], [3.48, 0.82, 1.5], [8.78, 8.56, 4.68], [10.57, 6.28, 9.12], [6.79, 1.88, 7.62], [5.29, 9.58, 11.37], [9.94, 8.75, 10.72], [10.31, 1.73, 1.2], [6.2, 7.79, 9.03], [4.78, 11.11, 2.45], [7.92, 2.02, 9.7], [8.88, 11.7, 0.28]]}}, "density": {"method": "It's an input.", "g_per_cm3": 2.24}, "pressure": {"method": "The static pressure at that density, in r²SCAN+rVV10 by our DFT code.", "known_error": "It was within 1.5 GPa of VASP's in 19 films. It depends on the quench, and isn't a prediction of a deposited film's stress.", "gpa": -4.8}, "thermal_conductivity": {"method": "Calculated by the harmonic theory of Allen and Feldman, in r²SCAN+rVV10 without spin, by our plane-wave PAW DFT code. That relaxed the cell's atoms again at its volume, to 0.003 eV/Å, and found its force constants by perturbation theory, at 500 eV and the k-point (¼, ¼, ¼). They were interpolated to 4×4×4 wavevectors. The long-ranged forces of the Born charges are left out in this cell, where the filled and empty levels at that k-point, which may be a defect's, lie within 0.5 eV, and the levels there are smeared by 0.05 eV. A mode's diffusivity sums its couplings to the others by the heat flux, and we gave that sum's delta function a Gaussian's standard deviation of 1.3 meV, which is four spacings of the lower half of the modes. The modes have Bose–Einstein statistics, and the structure is frozen at every temperature. Anharmonicity, the long free paths of sound waves, any electrons' heat and a film's interfaces are left out.", "known_error": "It failed its check, and can read far too low. For 17 films of silicon nitride, silicon and carbon at room temperature, it gave a median 0.7 of the measured value, and 0.4 to 1.0 for eight in ten. It told them apart no better than one constant does. Hydrogenated silicon came out at a third of the measured value, and a bulk diamond-like carbon at under a tenth. Three carbon films read 0.8 to 1.5 at room temperature, and 0.4 to 0.9 at 100 K.", "cautions": ["Some of these results are doubtful; see the notes after them."], "at_300_k_w_per_m_k": 0.686, "along_x_y_and_z_at_300_k_w_per_m_k": [0.647, 0.733, 0.677], "by_temperature_w_per_m_k": {"100 K": 0.351, "150 K": 0.497, "200 K": 0.589, "250 K": 0.647, "300 K": 0.686, "400 K": 0.731, "500 K": 0.755, "600 K": 0.769}, "notes_on_the_results": {"cautions": ["In this cell, halving or doubling the Gaussian changes the value at 100 K by 11%."]}}, "notes_on_the_results": {"remarks": ["The cells that count have small voids, as 3% of their volume lies over 2.5 Å from any atom."]}, "run_times": ["r²SCAN+rVV10 relaxation, perturbation theory and Allen–Feldman sums in our DFT code (102 atoms): 707 s on 16 vCPUs (AMD EPYC)."]}